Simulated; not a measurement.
{"material": "amorphous Ga₂O₃", "defect": "interstitial F", "method": "These results are calculated by density functional theory, in the hybrid HSE06 unless a key names another functional. The film is modelled by 6 periodic cells, with no surface, which were chosen from 8 for a low energy and a wide gap. First the learned potential PET-MAD-S 1.6 quenched them from the melt at about 50 K/ps, with springs to keep hot anions from pairing. r²SCAN then aged each by keeping whichever of over 100 local disturbances lowered it, and r²SCAN+rVV10 relaxed it to zero stress. Plain r²SCAN then relaxed its atoms once more. Each site is a random hollow of a cell. The film only relaxes about the defect, and isn't melted or annealed with it, so an impurity that was there during growth may be bonded otherwise. The search can move the defect by a bond or more, and to another place at each charge. Our plane-wave PAW DFT code relaxed each charge at fixed volume and spin, first in r²SCAN (500 eV) from distorted starts and from the neighbouring charges' structures, and then in HSE06 (450 eV) from the best of those, at the k-point (¼, ¼, ¼), with Γ too for the band edges. Spin–orbit coupling and zero-point motion are left out. Charged cells have Kumagai and Oba's correction, and vertical levels that of Gake et al., both in our own code, with the film's dielectric constants from perturbation theory in r²SCAN, at Γ in one to three of its cells.", "known_error": "In our tests, mostly on vacancies, H and main-group guests in oxides and nitrides, a site's thermodynamic level in HSE06 moved by 0.05 eV in VASP at the same structures (root mean square), by 0.2 in a cell four times as large, and by 0.2 with 60% more starts, which moved a mean of six sites by 0.1. Most hardly moved, and a few by 1 eV or more. Those starts moved HSE06's vertical levels by 0.4 eV, and formation energies in both HSE06 and r²SCAN by 0.2, apart from two sites in Si₃N₄. Where we compared them, HSE06's gaps of such cells lay from about 1.5 eV under measured ones (SiO₂ and AlN) to about 1 over (Nb₂O₅), so whether a level near an edge is in a real film's gap isn't settled.", "check_against_measurements": "In HSE06, eleven vertical levels in amorphous oxides were 0.9 eV from measured absorption, photoemission and detrapping energies (root mean square), which misses our bar of 0.6, though an absorption also has the attraction that these leave out. The error in a change was 1.2 eV, against 2.1 for predicting none. HSE06's thermodynamic levels in two silicate glasses failed against redox potentials in melts: under 80% of pairs were in order, and changes were worse than predicting none. A melt compensates each charge and these cells don't, and the errors follow the defect's charge, by about 1 eV for each unit.", "definitions": "A level is the Fermi level at which two relaxed charges are equal in energy, whatever barrier lies between them. A vertical level keeps the atoms of its first charge, and has no attraction between electron and hole. Each method's edges are its own highest filled and lowest empty levels of the same cell with nothing added. They can be tail states, and they and the film's own traps can lie on the miscoordinated atoms that a fast quench leaves. U is the level at which a charge gains an electron less that at which it loses one. It is given only at sites where every carrier is on or beside the defect, so its mean needn't be the difference of the mean levels. A carrier counts as spread if under about half of it lies in a sphere of 15 atoms' volume. So small a cell can't hold a shallow, hydrogen-like state. A state with no unpaired electron is spin-restricted. Each method has its own state of each charge, which is the lowest that it found, except that one with a spread carrier has to be 0.7 eV lower to count, and one with a carrier trapped elsewhere 0.5 eV. Charges that weren't tried can be lower, as the film itself can trap further carriers. A bond is any contact within 0.45 Å of the covalent radii's sum that no third atom bridges at over 80°. Formation energies have the Fermi level at the method's own valence edge, and exchange atoms with F₂ molecules. They leave out what the glass itself gained, where undoing the defect shows a gain. An atom's spin or share is that in its Voronoi cell.", "charges_tried": ["0", "−1"], "site": "2 of 6", "place_angstrom": [1.44, 10.68, 7.1], "the_host_cells_atoms_by_number_of_bonds_in_r2scan": {"Ga": {"4": 19, "5": 19, "6": 4}, "O": {"2": 2, "3": 53, "4": 8}}, "structure_before_relaxing_made_from_the_r2scan_host": {"lattice_angstrom": [[10.772, 0.074, 0.26], [0.074, 10.744, 0.221], [0.26, 0.223, 10.659]], "positions_angstrom": {"Ga1": [8.66, 9.15, 8.93], "Ga2": [5.09, 0.14, 0.2], "Ga3": [2.61, 4.61, 4.23], "Ga4": [6.27, 3.37, 10.54], "Ga5": [1.39, 2.46, 10.1], "Ga6": [2.58, 6.67, 6.36], "Ga7": [7.23, 2.0, 4.93], "Ga8": [5.84, 1.56, 8.2], "Ga9": [10.03, 5.46, 1.34], "Ga10": [8.7, 2.37, 1.81], "Ga11": [0.92, 3.1, 2.36], "Ga12": [4.63, 1.23, 5.63], "Ga13": [4.9, 5.85, 9.79], "Ga14": [5.24, 5.26, 2.27], "Ga15": [0.95, 8.96, 5.02], "Ga16": [7.4, 4.46, 7.57], "Ga17": [3.65, 9.39, 5.98], "Ga18": [5.76, 6.94, 7.0], "Ga19": [5.61, 9.08, 8.8], "Ga20": [10.11, 10.98, 7.26], "Ga21": [9.74, 5.95, 9.29], "Ga22": [10.93, 10.79, 10.36], "Ga23": [0.41, 8.39, 1.91], "Ga24": [4.31, 2.28, 2.69], "Ga25": [1.49, 1.57, 4.85], "Ga26": [3.27, 7.55, 3.47], "Ga27": [2.95, 7.79, 0.25], "Ga28": [2.09, 5.26, 9.38], "Ga29": [6.81, 7.63, 3.38], "Ga30": [5.12, 10.07, 3.13], "Ga31": [4.14, 4.08, 7.22], "Ga32": [7.16, 9.95, 5.97], "Ga33": [2.99, 10.2, 9.19], "Ga34": [10.86, 6.23, 4.3], "Ga35": [8.72, 1.88, 9.46], "Ga36": [8.7, 7.21, 5.88], "Ga37": [10.79, 3.38, 7.6], "Ga38": [7.86, 4.56, 4.27], "Ga39": [0.92, 8.17, 8.23], "Ga40": [8.25, 9.91, 1.34], "Ga41": [9.87, 0.3, 3.76], "Ga42": [7.17, 7.0, 0.48], "O43": [4.91, 7.31, 8.68], "O44": [9.12, 5.75, 4.71], "O45": [6.49, 4.9, 9.56], "O46": [9.9, 7.72, 8.8], "O47": [0.0, 9.32, 3.41], "O48": [5.4, 2.18, 4.23], "O49": [10.19, 9.26, 0.9], "O50": [7.25, 8.33, 9.73], "O51": [1.88, 8.6, 6.65], "O52": [7.67, 6.41, 7.15], "O53": [7.63, 8.35, 4.84], "O54": [10.49, 6.78, 2.52], "O55": [9.76, 1.83, 7.86], "O56": [1.87, 6.68, 4.57], "O57": [4.22, 7.48, 5.95], "O58": [7.63, 2.39, 0.34], "O59": [6.4, 0.94, 6.41], "O60": [3.78, 5.7, 3.22], "O61": [2.92, 0.62, 5.48], "O62": [0.81, 2.96, 5.79], "O63": [2.79, 2.83, 3.59], "O64": [4.08, 10.0, 7.77], "O65": [4.41, 2.29, 7.21], "O66": [3.24, 6.23, 10.67], "O67": [2.99, 4.82, 6.01], "O68": [8.68, 9.83, 7.24], "O69": [0.93, 4.59, 3.46], "O70": [6.25, 10.74, 9.34], "O71": [5.49, 6.38, 0.83], "O72": [2.75, 9.14, 4.31], "O73": [7.65, 3.6, 5.84], "O74": [6.44, 10.37, 1.71], "O75": [6.34, 8.75, 7.12], "O76": [7.81, 8.09, 1.88], "O77": [0.24, 10.02, 8.37], "O78": [5.3, 10.18, 4.97], "O79": [8.8, 10.69, 10.13], "O80": [8.27, 0.46, 4.75], "O81": [1.9, 0.68, 9.81], "O82": [10.39, 1.86, 10.51], "O83": [0.31, 10.75, 5.48], "O84": [5.05, 8.21, 3.03], "O85": [5.1, 2.04, 10.06], "O86": [1.62, 6.39, 7.92], "O87": [5.66, 5.04, 6.9], "O88": [9.98, 3.72, 1.88], "O89": [4.32, 9.54, 10.5], "O90": [10.46, 7.62, 5.7], "O91": [0.43, 1.56, 3.26], "O92": [6.69, 5.75, 3.37], "O93": [9.4, 4.57, 8.15], "O94": [3.77, 4.57, 8.93], "O95": [4.09, 0.6, 1.95], "O96": [7.28, 2.7, 8.48], "O97": [0.46, 5.71, 10.17], "O98": [2.0, 8.68, 9.66], "O99": [8.96, 0.56, 2.13], "O100": [8.76, 5.98, 10.94], "O101": [7.85, 2.97, 3.35], "O102": [5.19, 3.55, 1.62], "O103": [2.24, 8.05, 1.91], "O104": [1.3, 3.58, 8.66], "O105": [1.89, 3.05, 0.83], "F106": [1.44, 10.68, 7.1]}}, "gap_in_hse06_ev": 3.72, "gap_in_r2scan_ev": 2.51, "levels": [{"charges": "0/−1", "above_valence_edge_in_hse06_ev": 0.91, "below_conduction_edge_in_hse06_ev": 2.81, "above_valence_edge_in_r2scan_ev": 0.14, "notes_on_hse06": ["Here the spin changes on the atoms beside the F, and hardly on the F itself."]}], "vertical_levels": [{"from_charge": "0", "to_charge": "−1", "above_valence_edge_in_hse06_ev": 2.7, "below_conduction_edge_in_hse06_ev": 1.02}], "states_in_hse06": [{"charge": "0", "unpaired_electrons": 1, "carriers": "on or beside the defect", "lowest_of_the_charges_tried_at_fermi_levels": "below 0.91 eV", "formation_energy_in_hse06_ev": -0.68, "formation_energy_in_r2scan_ev": -1.07, "bonds_of_the_added_F": "Ga at 1.89 Å", "atoms_with_most_spin": [{"atom": "O61", "spin": 0.85, "from_the_added_atom_angstrom": 2.2, "bonds": "Ga at 1.89, Ga at 1.91 Å"}, {"atom": "F106", "spin": 0.11}], "other_minima": [{"uncorrected_energy_over_this_in_hse06_ev": -0.18, "unpaired_electrons": 1, "carriers": "some trapped elsewhere in the film"}], "unpaired_electrons_tried_in_either_method": [1], "starts": {"HSE06": 2, "r²SCAN": 14}, "largest_force_ev_per_angstrom": 0.034, "relaxed_positions_of_atoms_that_moved_over_0.15_angstrom": {"Ga17": [3.89, 9.17, 5.98], "Ga25": [1.27, 1.74, 4.88], "Ga27": [2.95, 7.91, 0.14], "Ga33": [2.42, 10.41, 8.54], "O57": [4.26, 7.33, 5.97], "O61": [2.86, 0.8, 5.28], "O62": [0.6, 3.17, 5.71], "O64": [3.99, 10.05, 7.65], "O89": [4.53, 9.4, 10.55], "O98": [2.07, 8.75, 9.5], "F106": [1.91, 11.85, 7.42]}}, {"charge": "−1", "unpaired_electrons": 0, "lowest_of_the_charges_tried_at_fermi_levels": "above 0.91 eV", "formation_energy_in_hse06_ev": 0.23, "formation_energy_in_r2scan_ev": -0.92, "correction_included_in_hse06_ev": 0.07, "bonds_of_the_added_F": "Ga at 1.85 Å", "unpaired_electrons_tried_in_either_method": [0], "starts": {"HSE06": 1, "r²SCAN": 10}, "largest_force_ev_per_angstrom": 0.03, "relaxed_positions_of_atoms_that_moved_over_0.15_angstrom": {"Ga27": [2.95, 7.92, 0.13], "Ga33": [2.66, 10.42, 8.76], "O46": [9.88, 7.59, 8.7], "O61": [2.99, 0.62, 5.24], "O77": [-0.05, 9.85, 8.53], "O81": [1.9, 0.59, 10.0], "O89": [4.47, 9.46, 10.5], "O98": [2.03, 8.78, 9.5], "F106": [1.65, 11.53, 7.66]}}]}